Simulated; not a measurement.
{"formula": "Ta3Ni2Si", "space_group": "Fd-3m", "property": "relaxed structure and formation energy", "method": {"name": "r²SCAN", "program": "dft", "known_error": "On alloys and other crystals with few anions or none in our tests, it missed measured formation enthalpies by 0.05 eV per atom and volumes by 1.5% on average. Its competing phases and elements may have used one too. Put on one zero, their energies agreed within 0.13 meV per atom in nine of ten, but about one magnetic run in fifty ended in another state."}, "notes": ["A learned potential took the relaxation's first steps, and DFT finished it. No distortion of lower symmetry was looked for, except any that an order of spins or orbitals brings, so the crystal may be unstable against one.", "The values with spin–orbit coupling rest on a further run, with no atom moved. All the others leave it out.", "The hull is built from a list of measured and predicted phases of these elements, in the same method. Most of those were relaxed by a learned potential and then loosely by DFT, which in a few left the potential's cell as it was.", "In our tests the cohesive energies of 22 transition metals missed by 0.4 eV per atom on average, and a compound carries its elements' errors in proportion.", "The states at the Fermi level are averaged over about 0.1 eV.", "The formation energy is relative to bcc Ta, ferromagnetic fcc Ni and diamond Si.", "Our list of phases has no other structure of this formula, so none was compared."], "values": {"formation_energy_eV_per_atom": -0.427, "energy_above_hull_meV_per_atom": 84, "cohesive_energy_eV_per_atom": 6.73, "band_gap_eV": 0.0, "states_at_fermi_level_per_eV_per_atom": 0.66, "unenhanced_sommerfeld_coefficient_mJ_per_K2_per_mol_of_atoms": 1.56, "density_g_per_cm3": 13.32, "volume_Å3_per_atom": 14.31, "magnetic_order": "none", "formation_energy_with_spin_orbit_eV_per_atom": -0.43, "band_gap_with_spin_orbit_eV": 0.0, "states_at_fermi_level_with_spin_orbit_per_eV_per_atom": 0.68, "dimensions_of_bonding": 3, "is_polar": false, "nearest_neighbours_Å": {"Ni–Si": 2.4, "Ta–Ni": 2.66}, "neighbours": {"Ta": "4 Ni (2 at 2.66 and 2 at 2.72 Å), 2 Si at 2.74 Å and 8 Ta (4 at 2.88 and 4 at 3.19 Å)", "Ni": "3 Si at 2.40 Å, 3 Ni at 2.59 Å and 6 Ta (3 at 2.66 and 3 at 2.72 Å) [icosahedron]", "Si": "6 Ni at 2.40 Å and 6 Ta at 2.74 Å [icosahedron]"}, "shortest_distances_of_other_pairs_Å": {"Si–Si": 3.93}, "lowest_mixture_of_other_formulas": [{"formula": "Ta4NiSi", "space_group": "I422", "share_of_atoms": 0.627, "formation_energy_eV_per_atom": -0.495, "structure_is_from": "OQMD"}, {"formula": "Ta6Ni16Si7", "space_group": "Fm-3m", "share_of_atoms": 0.258, "formation_energy_eV_per_atom": -0.626, "structure_is_from": "the Materials Project"}, {"formula": "TaNi3", "space_group": "I4/mmm", "share_of_atoms": 0.116, "formation_energy_eV_per_atom": -0.341, "structure_is_from": "the Materials Project"}], "energy_above_that_mixture_meV_per_atom": 84}, "structure": {"origin_choice": 2, "cell": {"a": 11.115}, "sites": [["Ta", "48f", 0.4222, 0.125, 0.125], ["Ni", "32e", 0.2074, 0.2074, 0.2074], ["Si", "16c", 0, 0, 0]], "relaxed_in": "r²SCAN", "before_relaxation": {"source": "a calculated one from the Materials Project", "space_group": "Fd-3m", "origin_choice": 2, "cell": {"a": 11.19}, "sites": [["Ta", "48f", 0.423, 0.125, 0.125], ["Ni", "32e", 0.2076, 0.2076, 0.2076], ["Si", "16c", 0, 0, 0]]}}, "notes_on_the_results": {"notes": ["The relaxed crystal is itself among the listed phases, one from the Materials Project, and the Materials Project or the COD lists a sample in its space group.", "No lower state came from starting with parallel or opposed spins."]}, "run_times": {"relaxation_and_ground_state": ["The learned potential PET-OMat, first guess at the structure, which DFT may not use (24 atoms): 7 s on 4 vCPUs (Intel Xeon).", "r²SCAN single point, 7 runs (24 atoms): from 12 s (5×5×5 k-mesh, light settings) to 50 s (5×5×5 k-mesh, spin-polarised, light settings) on 4 vCPUs (AMD EPYC), summing to 2.7 min.", "r²SCAN single point, 5 runs: from 10 s (24 atoms, 7×7×7 k-mesh) to 53 s (48 atoms, 64 k-points, spin-polarised, light settings) on 16 vCPUs (AMD EPYC), summing to 2.2 min.", "r²SCAN relaxation (24 atoms, 5×5×5 k-mesh, 4 steps): 11 s on 16 vCPUs (AMD EPYC).", "r²SCAN single point with band energies (24 atoms, 5×5×5 k-mesh, bands at 47 k-points): 12 s on 16 vCPUs (AMD EPYC).", "r²SCAN single point with density of states (24 atoms, 4×4×4 k-mesh, 8×8×8 k-mesh for the density of states): 10 s on 16 vCPUs (AMD EPYC).", "r²SCAN+SOC single point with density of states (24 atoms, 4×4×4 k-mesh, 8×8×8 k-mesh for the density of states): 31 s on 16 vCPUs (AMD EPYC).", "Together these used 63 vCPU-minutes."]}}